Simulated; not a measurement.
{"film": "Mo3Si", "face": "Mo₃Si(110)", "precursor": "Mo(CO)6", "co_reactants": ["SiH3N(CH3)2"], "about": "A calculated cycle of thermal atomic layer deposition (ALD), in growth on one face of the film itself, so it says nothing of nucleation on another material. Its values are calculated, and use a measurement only where they say so. The precursor and the process may never have been tried, and volatility wasn't calculated. * marks an adsorbed species, (g) a gas and (s) a solid. Formulas show which atoms are joined, and no multiple bonds.", "caveat": "In rev-vdW-DF2's tests of this slab with Cl, CO and an adatom, a finer k-mesh than the energies' moved an energy of adsorption by up to 0.008 eV (0.5%), a wider cell (where the site was the same) by 0.005 eV (0.3%), and more held layers by 0.05 eV (3.1%), where the percentages are of those energies' mean size.", "series": ["Thermal ALD on Mo₃Si(110) with SiH3N(CH3)2, in which the metal's precursor changes", "Thermal ALD on Mo₃Si(110) from Mo(CO)6, in which the co-reactant changes", "Thermal ALD from Mo(CO)6 and SiH3N(CH3)2, in which the film or its face changes"], "conditions": "Mo(CO)6 at 10 Pa for 2 s, then SiH3N(CH3)2 at 100 Pa for 10 s, each followed by 5 s in vacuum.", "method": {"slab": "The slab was cut from the crystal at rev-vdW-DF2's lattice (a = 4.891 Å), and is 6.7 Å thick, with its lowest 44% of atoms held and Si outermost. In rev-vdW-DF2 it had the lowest surface energy of 15 endings of 5 low-index faces that aren't polar, each in its smallest cell, at chemical potentials midway between those of the film's equilibria with its two neighbouring solids.", "dft": "Plane-wave PAW DFT in our DFT code. Each adsorbed fragment and each step was calculated alone on a slab about 11 to 14 Å wide. Learned potentials proposed poses and paths, and rev-vdW-DF2 gave the structures and the adsorbates' harmonic vibrations. r²SCAN+rVV10, optB88-vdW and RPBE are single points on those. optB88-vdW is close kin to rev-vdW-DF2, so their agreement shows little. RPBE has no dispersion, and can leave a molecule unbound on those structures, which acts as a false barrier to its landing, so its kinetics means little for bulky precursors.", "network": "The steps were listed by rule: the loss of each ligand, the scissions of small fragments, chosen transfers of H and of ligands, and the ways to volatile products. A step outside that list may be faster. A metal complex or silane that any of our cycles doses is taken only in the pose in which it lands, even where a step makes it on the face. Some have a form that is lower by 0.2 to about 2 eV, so such a step can be far too slow. A larger ligand breaks down only by the one or two routes that a rough search with the learned potential PET-MAD found easiest, and takes H in one order. That choice matters: for one Ru precursor, adding other cycles' carbon fragments cut the growth 7 to 600 times, and the precursor's own deposition thousands of times.", "rates": "Harmonic transition-state theory, on the adsorbates' own modes less a saddle's lowest, with those under 50 cm⁻¹ raised to that, and ideal gases with their full entropy. There's no tunnelling, and equivalent paths count once. Diffusion and a molecule's landing in its adsorbed state are assumed to have no barrier. An atom joins or leaves a solid, with no barrier, as a bare adatom. On a flat face a lone one usually lies well above the solid, so the last ligand may leave more easily at a real step or island. A metal atom can also do so with one of the face's O, as at a kink, and in a further run with one halogen. Either can give etching, which may or may not be real. Where DFT's layers of a compound film's own elements, or of Al or Zn, gather into islands, atoms also pass straight between those and the solids, which can speed etching as well as growth, though a step's values are a lone adatom's. Other atoms first have to leave theirs.", "simulation": "Our own mean-field rate equations, with 15 sites a nm² and nothing fitted to measurements, ran from the clean face for up to 100 cycles. Residues can go on building up for thousands, so even a growth that isn't marked as still changing may later fall, or stop. By-products never return, one with a metal, Si or B but no C or H leaves no faster than its vapour pressure in that functional allows (where it isn't also a reactant, and the calculated solids and 100 Pa of O2 can make it up; RPBE's is often many powers of ten above the others', and can give false etching), and the face keeps its structure. In a cycle, residues stay on top and block the face, and a solid that their chemical potentials favour is only noted. The precursor was also run by itself, on the steps that all its cycles on this face share, and once more with its metal's carbides, nitrides, oxides and phosphides free to grow and one atomic layer of the film within reach. Any carbon of its own can also become graphite, with no barrier, in a third such run, and in no other. In those three its own O, and its N except on a nitride, are crowded as its other fragments are. No other solid has a surface of its own, so the model can miss the growth of an oxide that ends a real window. The cycles ended sooner only where they repeated exactly, or were very slow to integrate. Any others are marked as still changing if their deposit varied by over 5% plus 0.005 atoms a nm² in the last 30, unless they swing. A swing's mean can depend on the time steps. The metal and each calculated compound of the film's two elements can grow, with no barrier to nucleation or to mixing, though a bare metal atom reaches a compound only through its pure solid, and one atomic layer of the earlier film can react in each cycle, or in the whole of a reactant's run by itself. Many windows rest on that depth. Si or B that nothing takes up stays adsorbed, so its dose limits itself by assumption. Bare foreign adatoms that are under 1e-20 a site name no solid, unless the face also holds islands of them, or bare carbon chains.", "crowding": "A fragment's binding weakens as in DFT's layers of it, or of one with the same two or more atoms other than H, and steeply beyond the densest, which a small cell can make too sharp for a large ligand. Any other, and NH3, is raised by the layer's spreading pressure times its van der Waals footprint, and if it's volatile by at most its binding. Any attraction in DFT's layers is left out, unless single atoms gather into islands. A gas with a calculated vapour pressure counts as volatile above 1e-4 Pa, a sharp switch that can itself start or stop the growth. Only this cycle's own layers lend their curves, so another cycle on this face may crowd the same fragment differently. A molecule that may lie on top of the layer takes almost no room, so one that evaporates slowly can pile up past a layer. A metal complex's saddle is raised as its reactants are, and any other by the mean of its two sides. There are no hydrogen bonds between unlike species, so NH3 and H2O are hindered too much. In 5678 of our rev-vdW-DF2 calculations of a fragment or a saddle in a layer of another, made after this rule was chosen, the mean rise was 0.52 eV, and 0.80 eV by this rule, whose mean error was 0.50 eV (77% of the rises' mean size). 40% of those layers were of O, CO, Cl or F, and 75% on pure metals. A full layer can jam, since a step's products need their whole size in it, which can give a false lack of growth. Growth can be very sensitive to those sizes: making one residue 7% smaller cut one cycle's a hundredfold, and giving fragments that differ only in H their own sizes, in place of one, moved some onsets by over 200 K, in several functionals alike. The model also assumes that H crowds only H, that bare metal atoms crowd only each other, that a co-reactant's own O, N, halogen, Si, B, Al or Zn species crowd only each other (but for O beside a halide or oxide precursor), and that all the rest crowd each other. In DFT's layers those groups do crowd each other. The assumption stands in for a real layer's defects and for reactions on top of it, so the groups' amounts can add up to more than a real face holds. One further run has a single group. Where a layer was calculated in two cells, and its lone fragment binds more strongly in the wider one than in the narrower, that gain is left out, as is any smaller repulsion."}, "checks_against_measurements": ["This model missed our pass mark against published processes (70% of each outcome right, and temperatures within 50 K, better than guessing their median and 75% in order). So did an earlier version, whose cases guided its changes. It ran at its own doses, on flat faces, and is fitted to no case, but wasn't built blind to any. Growth counted, self-limited or not, at any temperature that the paper tried, unless one foreign solid stayed favoured. The figures are rev-vdW-DF2's. Its new cases are too few for a pass. Of 6 processes that grew the metal, it grew it in 3, but all of those are just old cases with one more dose. In 6 that grew an oxide or a nitride, it grew no metal, but nothing else either. For 7 precursors, its temperatures of decomposition were a mean 219 K from the published ones (42% of the absolute temperature; +162 K with its sign), or 120 K (23%; +40 K) if their carbon can become graphite, against 85 K for guessing their median. Many of the published ones are only upper bounds, and one is disputed. On the old cases, which are no test of the changes, it grew the metal in 19 of the 24 that did (RPBE in 4, and rev-vdW-DF2 in 2 if every adsorbate crowds every other), and wrongly in 3 of the 11 that didn't. It was off by 78 K (16%; +58 K) in 18 lowest reported temperatures of growth, against 47 K for guessing, and by 267 K (50%; +255 K) in 8 of decomposition, or 126 K (24%; +37 K) with graphite, against 86 K. Temperatures outside 50 to 650 °C count as those ends, and without graphite 9 of the 15 precursors didn't decompose below 650 °C. Most of the processes that grew the metal burn the ligands of Ru, Rh or Ir, and none confirms the model's growth from a chloride, or of a silicide or an aluminide.", "Against the tabulated enthalpies of 26 whole reactions of 12 precursors (halides, carbonyls and RuO₄), for each molecule of precursor, the mean absolute error was 1.57 eV (47% of the mean size) in rev-vdW-DF2, 1.59 (47%) in r²SCAN+rVV10, 1.94 (57%) in optB88-vdW and 1.76 (52%) in RPBE. Every one was too far uphill in every method, so the methods' spread doesn't show this error. VASP repeated three of them in all but RPBE, and was a further 0.05 to 0.36 eV uphill (2% to 13% of the error). In rev-vdW-DF2, 93 differences between them of over 0.3 eV (5.1 on average) were 15% off, and 95% had the right sign. So rev-vdW-DF2 missed our pass mark (0.5 eV and 15%). For 3 that burn two precursors' ligands, the mean absolute error was 5.53 eV (8.9% of the mean size) in rev-vdW-DF2, 4.46 (7.1%) in r²SCAN+rVV10, 5.67 (9.1%) in optB88-vdW and 4.88 (7.8%) in RPBE. So rev-vdW-DF2 missed our pass mark (the same).", "Against 15 barriers of small molecules on Ru, Rh, Ir and NiAl, derived from measurements (three are those of functionals that match molecular beams, one of them RPBE), the mean absolute error was 0.41 eV (46% of the mean size) in rev-vdW-DF2, 0.50 (55%) in r²SCAN+rVV10, 0.35 (39%) in optB88-vdW and 0.16 (18%) in RPBE. On average rev-vdW-DF2 put the 7 from the gas 0.56 eV (77%) too low, the 5 splittings on the surface 0.29 eV (31%) too low and the 3 recombinations 0.28 eV (22%) too high. In rev-vdW-DF2, 29 differences between them of over 0.2 eV (0.87 on average) were 58% off, and 86% had the right sign. So rev-vdW-DF2 missed our pass mark (0.2 eV and 25%, with differences under 50% off and 85% right in sign). RPBE met it. Trends between faces are barely tested. No measured case had a halogen, a precursor or a large ligand, or was on Mo or a silicide.", "Against 9 binding energies of H, O and small molecules on Ru, Rh and Ir, derived from measurements, the mean absolute error was 0.33 eV (29% of the mean size) in rev-vdW-DF2, 0.49 (43%) in r²SCAN+rVV10, 0.33 (29%) in optB88-vdW and 0.29 (25%) in RPBE. In rev-vdW-DF2, all of them were too strong. RPBE's error is mostly that of NH₃ and two alkanes, which it binds too weakly or not at all. In rev-vdW-DF2, 7 differences between them of over 0.2 eV (0.61 on average) were 25% off, and 100% had the right sign. So rev-vdW-DF2 missed our pass mark (0.2 eV and 25%, with differences under 50% off and 85% right in sign). Trends between faces are barely tested. No measured case had a halogen, a precursor or a large ligand, or was on Mo or a compound."], "this_network": {"fragments": 69, "steps": {"with a saddle": 109, "with no saddle on their lowest proposed path": 2}, "layers": 20}, "how_steps_are_given": "Each functional's list is the reaction energy and the barrier (electronic, in eV), and log10 of the rate constant per second at 200, 300 and 400 °C. All are for the bare face, and count from reactants that lie apart, so crowding changes them. A rate is the constant times each reactant's coverage, and a landing's is for one site at its dose's pressure. The bonds and the prefactor are rev-vdW-DF2's, and the prefactor goes with the electronic barrier at 300 °C. The lists of fastest steps rank only scissions, chosen transfers and desorption, and not additions or most other reverse steps, which may be faster.", "cycle": {"simulation": "rev-vdW-DF2's at 400 °C", "outcome": "no growth of Mo3Si, with solid SiC favoured", "route": "A closed route for one unit of film, which doesn't run at any useful rate. It's pieced together from the commonest steps in any of that simulation's cycles, with a preference for taking up a co-reactant and for ordinary by-products.", "net": {"reaction": "3 Mo(CO)6(g) + SiH3N(CH3)2(g) → Mo3Si(s) + CH3NCH2(g) + 18 CO(g) + 2 H2(g)", "electronic energy, and free energy at 200, 300 and 400 °C with each gas at 1 bar, in eV": {"rev-vdW-DF2": [15.28, 2.66, 0.28, -2.06], "r²SCAN+rVV10": [15.87, 3.25, 0.88, -1.47], "optB88-vdW": [15.47, 2.85, 0.47, -1.87], "RPBE": [13.58, 0.96, -1.41, -3.76]}, "agreement": "The functionals disagree on the sign at 300 °C, where they differ by up to 2.29 eV, or 301% of its mean size.", "by_other_methods": {"about": "Enthalpy at 298 K, partly from measurement. The gases and the solid's free atoms are in each method, in Gaussians, with rev-vdW-DF2's vibrations. The atoms condense by their elements' measured enthalpies of sublimation (CRC Handbook, 2000), and a compound forms from its elements in rev-vdW-DF2. It has no spin–orbit coupling, whose lowering of a heavy atom would put deposition further downhill. No rate or simulation uses it. Against the tabulated enthalpies of 12 reductions of gaseous halides and oxides by H₂, the mean absolute error was 0.46 eV (20% of the mean size) in ωB97M-V, 0.55 (23%) in ωB97M(2) and 0.35 (15%) in CCSD(T). So ωB97M-V missed our pass mark (0.5 eV and 15%). On the 26 reactions by which the slabs' methods were checked, the mean absolute error was 0.72 eV (21% of the mean size) in ωB97M-V, 0.85 (25%) in ωB97M(2) and 0.32 (9.4%) in CCSD(T). On the 3 that burn ligands, the mean absolute error was 1.68 eV (2.7% of the mean size) in ωB97M-V, 1.68 (2.7%) in ωB97M(2) and 0.32 (2.1%) in CCSD(T) (on the 1 that gave a value). No scored case had Rh or Ir.", "enthalpy_at_25_°C_eV": {"CCSD(T)": 7.56, "ωB97M-V": 6.49, "ωB97M(2)": 9.12}}}, "doses": [{"dose": "Mo(CO)6", "sum": "3 Mo(CO)6(g) + Si* → Mo3Si(s) + 18 CO(g)", "steps": [{"step": "Mo(CO)6(g) → Mo(CO)6*", "times": "3", "rev-vdW-DF2": [-0.39, 0.0, 3.7, 3.2, 2.9], "r²SCAN+rVV10": [-0.51, 0.0, 3.7, 3.7, 3.6], "optB88-vdW": [-0.53, 0.0, 3.7, 3.7, 3.6], "RPBE": [0.34, 0.34, -4.1, -3.2, -2.6]}, {"step": "Mo(CO)6* → Mo(CO)5* + CO*", "times": "3", "rev-vdW-DF2": [-2.21, 4.9, 6.1, 7.0], "r²SCAN+rVV10": [-2.17, 0.8, 3.9, 5.3, 6.3], "optB88-vdW": [-1.93, 0.79, 4.1, 5.4, 6.4], "RPBE": [-1.06, 1.68, -5.4, -2.4, -0.3], "bonds_at_the_saddle": "Mo–C 2.46 Å", "log10_prefactor": 12.4}, {"step": "Mo(CO)5* → Mo(CO)4* + CO*", "times": "3", "rev-vdW-DF2": [-0.89, 0.28, 9.7, 10.3, 10.7], "r²SCAN+rVV10": [-0.93, 0.26, 10.0, 10.5, 10.9], "optB88-vdW": [-0.97, 0.21, 10.5, 10.9, 11.2], "RPBE": [-1.26, 0.05, 12.2, 12.3, 12.4], "bonds_at_the_saddle": "Mo–C 2.94 Å", "log10_prefactor": 12.8}, {"step": "Mo(CO)4* → Mo(CO)3* + CO*", "times": "3", "note": "Its lowest proposed path had no saddle. Any further barrier is the height of a pose on that path over the lowest one.", "rev-vdW-DF2": [-0.82, 8.8, 9.4, 9.8], "r²SCAN+rVV10": [-0.82, 0.36, 8.5, 9.1, 9.6], "optB88-vdW": [-0.74, 0.4, 8.1, 8.8, 9.3], "RPBE": [-0.69, 0.54, 6.5, 7.5, 8.2], "log10_prefactor": 12.3}, {"step": "Mo(CO)3* → Mo(CO)2* + CO*", "times": "3", "rev-vdW-DF2": [0.25, 0.51, 7.1, 8.0, 8.7], "r²SCAN+rVV10": [0.32, 0.54, 6.8, 7.8, 8.5], "optB88-vdW": [0.25, 0.53, 6.9, 7.8, 8.5], "RPBE": [0.24, 0.67, 5.4, 6.6, 7.4], "bonds_at_the_saddle": "Mo–O 2.77 Å", "log10_prefactor": 12.5}, {"step": "Mo(CO)2* → Mo(CO)* + CO*", "times": "3", "note": "Its lowest proposed path had no saddle. Any further barrier is the height of a pose on that path over the lowest one.", "rev-vdW-DF2": [0.11, 8.0, 8.8, 9.3], "r²SCAN+rVV10": [0.18, 0.45, 7.7, 8.5, 9.1], "optB88-vdW": [0.11, 0.44, 7.8, 8.5, 9.1], "RPBE": [0.12, 0.58, 6.2, 7.3, 8.0], "log10_prefactor": 12.4}, {"step": "Mo(CO)* → Mo* + CO*", "times": "3", "rev-vdW-DF2": [0.11, 0.35, 8.3, 8.9, 9.4], "r²SCAN+rVV10": [0.14, 0.35, 8.3, 8.9, 9.4], "optB88-vdW": [0.13, 0.4, 7.9, 8.6, 9.1], "RPBE": [0.18, 0.57, 6.0, 7.0, 7.7], "bonds_at_the_saddle": "Mo–O 2.65 Å", "log10_prefactor": 12.0}, {"step": "CO* → CO(g)", "times": "18", "rev-vdW-DF2": [1.69, 1.69, -1.4, 1.5, 3.6], "r²SCAN+rVV10": [1.72, 1.72, -1.8, 1.2, 3.3], "optB88-vdW": [1.66, 1.66, -1.1, 1.8, 3.8], "RPBE": [1.3, 1.3, 2.7, 4.9, 6.5], "log10_prefactor": 16.3}, {"step": "Mo* → Mo(s)", "times": "3", "reaction_energy_eV": {"rev-vdW-DF2": -1.19, "r²SCAN+rVV10": -1.27, "optB88-vdW": -1.19, "RPBE": -1.09}}, {"step": "3 Mo(s) + Si* → Mo3Si(s)", "reaction_energy_eV": {"rev-vdW-DF2": -0.87, "r²SCAN+rVV10": -1.03, "optB88-vdW": -0.8, "RPBE": -0.95}}]}, {"dose": "SiH3N(CH3)2", "sum": "SiH3N(CH3)2(g) → CH3NCH2(g) + 2 H2(g) + Si*", "steps": [{"step": "SiH3N(CH3)2(g) → SiH3N(CH3)2*", "rev-vdW-DF2": [-2.26, 0.0, 5.0, 4.9, 4.9], "r²SCAN+rVV10": [-2.46, 0.0, 5.0, 4.9, 4.9], "optB88-vdW": [-2.1, 0.0, 5.0, 4.9, 4.9], "RPBE": [-1.1, 0.0, 5.0, 4.9, 4.9]}, {"step": "SiH3N(CH3)2* → SiH2N(CH3)2* + H*", "rev-vdW-DF2": [0.24, 0.24, 10.7, 11.2, 11.5], "r²SCAN+rVV10": [0.29, 0.29, 10.2, 10.8, 11.2], "optB88-vdW": [0.26, 0.26, 10.5, 11.0, 11.4], "RPBE": [0.28, 0.28, 10.3, 10.9, 11.3], "bonds_at_the_saddle": "Si–H 2.33 Å", "log10_prefactor": 13.3}, {"step": "SiH2N(CH3)2* → SiHN(CH3)2* + H*", "rev-vdW-DF2": [0.35, 0.35, 9.4, 10.1, 10.6], "r²SCAN+rVV10": [0.38, 0.38, 9.0, 9.8, 10.3], "optB88-vdW": [0.36, 0.36, 9.2, 10.0, 10.5], "RPBE": [0.46, 0.46, 8.2, 9.1, 9.7], "bonds_at_the_saddle": "Si–H 2.53 Å", "log10_prefactor": 13.1}, {"step": "SiHN(CH3)2* → SiN(CH3)2* + H*", "rev-vdW-DF2": [0.27, 0.28, 10.6, 11.1, 11.5], "r²SCAN+rVV10": [0.28, 0.28, 10.5, 11.0, 11.4], "optB88-vdW": [0.44, 0.44, 8.8, 9.6, 10.2], "RPBE": [0.31, 0.31, 10.1, 10.8, 11.2], "bonds_at_the_saddle": "Si–H 2.46 Å", "log10_prefactor": 13.6}, {"step": "SiN(CH3)2* → N(CH3)2* + Si*", "rev-vdW-DF2": [-0.09, 0.21, 11.5, 11.9, 12.1], "r²SCAN+rVV10": [-0.09, 0.24, 11.2, 11.6, 11.9], "optB88-vdW": [-0.08, 0.2, 11.6, 12.0, 12.2], "RPBE": [-0.01, 0.14, 12.3, 12.5, 12.7], "bonds_at_the_saddle": "N–Si 2.77 Å", "log10_prefactor": 13.8}, {"step": "N(CH3)2* → CH3NCH2* + H*", "rev-vdW-DF2": [0.37, 0.94, 4.1, 5.6, 6.6], "r²SCAN+rVV10": [0.41, 1.01, 3.3, 5.0, 6.1], "optB88-vdW": [0.44, 1.02, 3.2, 4.9, 6.1], "RPBE": [0.55, 1.06, 2.8, 4.6, 5.8], "bonds_at_the_saddle": "C–H 1.56 Å", "log10_prefactor": 13.9}, {"step": "CH3NCH2* → CH3NCH2(g)", "rev-vdW-DF2": [1.68, 1.68, 1.1, 4.0, 6.1], "r²SCAN+rVV10": [1.74, 1.74, 0.4, 3.5, 5.6], "optB88-vdW": [1.66, 1.66, 1.2, 4.1, 6.2], "RPBE": [0.68, 0.68, 11.7, 12.8, 13.1], "log10_prefactor": 18.8}, {"step": "2 H* → H2*", "times": "2", "rev-vdW-DF2": [-0.2, 0.04, 13.0, 13.1, 13.1], "r²SCAN+rVV10": [-0.16, 0.1, 13.0, 13.1, 13.1], "optB88-vdW": [-0.27, 0.0, 13.0, 13.1, 13.1], "RPBE": [-0.3, 0.0, 13.0, 13.1, 13.1], "bonds_at_the_saddle": "H–H 1.39 Å", "log10_prefactor": 13.4}, {"step": "H2* → H2(g)", "times": "2", "rev-vdW-DF2": [0.38, 0.38, 11.6, 12.2, 12.5], "r²SCAN+rVV10": [0.45, 0.45, 10.9, 11.5, 12.0], "optB88-vdW": [0.32, 0.32, 12.2, 12.6, 12.9], "RPBE": [0.16, 0.16, 13.0, 13.1, 13.1], "log10_prefactor": 15.5}]}]}, "competing_reactions": {"fastest_steps_of_each_reactant_and_ligand": {"Mo(CO)6*": [{"step": "Mo(CO)6* → Mo(CO)6(g)", "rev-vdW-DF2": [0.39, 0.39, 13.0, 13.1, 13.1], "r²SCAN+rVV10": [0.51, 0.51, 11.7, 12.5, 13.0], "optB88-vdW": [0.53, 0.53, 11.5, 12.3, 12.8], "RPBE": [-0.34, 0.0, 13.0, 13.1, 13.1], "log10_prefactor": 16.5}, {"step": "Mo(CO)6* → Mo(CO)5* + CO*", "values": "as above"}], "SiH3N(CH3)2*": [{"step": "SiH3N(CH3)2* → SiH2N(CH3)2* + H*", "values": "as above"}, {"step": "SiH3N(CH3)2* → N(CH3)2* + SiH3*", "rev-vdW-DF2": [0.44, 1.54, -1.8, 1.0, 2.9], "r²SCAN+rVV10": [0.49, 1.66, -3.1, -0.1, 2.0], "optB88-vdW": [0.46, 1.52, -1.7, 1.1, 3.0], "RPBE": [0.46, 1.6, -2.4, 0.4, 2.5], "bonds_at_the_saddle": "N–Si 3.22 Å", "log10_prefactor": 14.5}, {"step": "SiH3N(CH3)2* → SiH3N(CH3)2(g)", "rev-vdW-DF2": [2.26, 2.26, -4.4, -0.3, 2.5], "r²SCAN+rVV10": [2.46, 2.46, -6.5, -2.0, 1.1], "optB88-vdW": [2.1, 2.1, -2.6, 1.1, 3.8], "RPBE": [1.1, 1.1, 7.9, 9.9, 11.2], "log10_prefactor": 19.6}], "CO*": [{"step": "CO* → CO(g)", "values": "as above"}, {"step": "CO* → C* + O*", "rev-vdW-DF2": [0.68, 2.01, -8.8, -5.2, -2.6], "r²SCAN+rVV10": [0.72, 2.09, -9.7, -5.9, -3.3], "optB88-vdW": [0.7, 2.04, -9.1, -5.4, -2.8], "RPBE": [1.06, 2.32, -12.1, -7.9, -5.0], "bonds_at_the_saddle": "C–O 1.88 Å", "log10_prefactor": 12.5}]}, "the_precursor_alone": {"about": "One dose and purge of the precursor on the clean face at 400 °C, in rev-vdW-DF2's simulation.", "gases_given_off_less_taken_up_per_nm2": {"CO(g)": 0.092, "Mo(CO)6(g)": -0.015}, "left_on_each_nm2": {}, "one_of_its_routes": "Mo(CO)6(g) → Mo(s) + 6 CO(g)", "steps": [{"step": "Mo(CO)6(g) → Mo(CO)6*", "values": "as above"}, {"step": "Mo(CO)6* → Mo(CO)5* + CO*", "values": "as above"}, {"step": "Mo(CO)5* → Mo(CO)4* + CO*", "values": "as above"}, {"step": "Mo(CO)4* → Mo(CO)3* + CO*", "values": "as above"}, {"step": "Mo(CO)3* → Mo(CO)2* + CO*", "values": "as above"}, {"step": "Mo(CO)2* → Mo(CO)* + CO*", "values": "as above"}, {"step": "Mo(CO)* → Mo* + CO*", "values": "as above"}, {"step": "CO* → CO(g)", "times": "6", "values": "as above"}, {"step": "Mo* → Mo(s)", "values": "as above"}]}, "by_thermodynamics": {"about": "Each reactant's most favourable overall reaction by itself or with the film, whatever its rate, among the calculated solids and this network's gases, by rev-vdW-DF2's free energy at 300 °C.", "Mo(CO)6": {"reaction": "9/2 Mo3Si(s) + Mo(CO)6(g) → 1/2 Mo5Si3(s) + 6 Mo2C(s) + 3 SiO2(s)", "electronic energy, and free energy at 200, 300 and 400 °C with each gas at 1 bar, in eV": {"rev-vdW-DF2": [-16.12, -14.36, -13.98, -13.6], "r²SCAN+rVV10": [-16.93, -15.17, -14.79, -14.42], "optB88-vdW": [-16.72, -14.96, -14.59, -14.21], "RPBE": [-11.7, -9.94, -9.56, -9.18]}, "agreement": "The functionals agree on the sign at 300 °C, where they differ by up to 5.23 eV, or 40% of its mean size."}, "SiH3N(CH3)2": {"reaction": "53/16 Mo3Si(s) + SiH3N(CH3)2(g) → 19/16 Mo5Si3(s) + 1/4 Si3N4(s) + 2 Mo2C(s) + 9/2 H2(g)", "electronic energy, and free energy at 200, 300 and 400 °C with each gas at 1 bar, in eV": {"rev-vdW-DF2": [-1.66, -4.09, -4.44, -4.81], "r²SCAN+rVV10": [-1.33, -3.76, -4.12, -4.48], "optB88-vdW": [-1.66, -4.09, -4.44, -4.81], "RPBE": [-0.62, -3.06, -3.41, -3.78]}, "agreement": "The functionals agree on the sign at 300 °C, where they differ by up to 1.03 eV, or 25% of its mean size."}}, "decomposition_in_the_gas": {"method": "Single points in Gaussian bases in our DFT code, on PBE0-D3(BJ) structures, for the single steps that a search with the learned potential OrbMol-v2 found likeliest. Saddles have transition-state theory's rates, and bonds that break without one a ceiling, from rejoining at every collision. The rates are for 10 Pa of the vapour in 100 Pa of N2, and are forward ones alone, so less is lost where the products rejoin. Surfaces, chains and routes of several steps aren't counted, and can be far faster. Against 5 measured rates of silanes' and aluminium alkyls' eliminations at high pressure, the rates were off by a mean factor of 18.1 in ωB97M-V, 19.8 in PBE0-D3(BJ) and 86.0 in r²SCAN-D4. As free-energy barriers, in ωB97M-V, 8 differences between them of over 0.2 eV (0.68 on average) were 29% off, and 100% had the right sign. So ωB97M-V missed our pass mark (tenfold, with differences under 50% off and 85% right in sign). No transition metal's rate was checked, nor the slowing at low pressure. These rates aren't in the simulation.", "Mo(CO)6": {"fastest_at_400_°C": "Mo(CO)6 → Mo(CO)5 + CO", "log10 of a ceiling on the calculated channels' forward rate per second at 200, 300 and 400 °C": {"ωB97M-V": [1.6, 4.4, 5.6], "PBE0-D3(BJ)": [0.0, 3.2, 5.1], "r²SCAN-D4": [0.0, 3.2, 5.1], "ωB97M(2)": [0.3, 3.5, 5.2], "CCSD(T)": [1.2, 4.1, 5.5]}}, "SiH3N(CH3)2": {"fastest_at_400_°C": "SiH3N(CH3)2 → SiHN(CH3)2 + H2", "log10 of the calculated channels' forward rate per second at 200, 300 and 400 °C": {"ωB97M-V": [-14.8, -9.8, -6.3], "PBE0-D3(BJ)": [-13.4, -8.7, -5.3], "r²SCAN-D4": [-12.9, -8.3, -4.9], "ωB97M(2)": [-15.8, -10.6, -7.0], "CCSD(T)": [-15.0, -10.0, -6.5]}}}}, "simulated_growth": {"about": "Simulated every 25 °C. Growth is the metal's atoms a nm² in the last cycle, and counts from 0.15. It's unlimited, as in chemical vapour deposition, if it's over 30 or if a dose of the precursor by itself still deposits over a quarter as much after 200 to 1,900 s of it, on the shared steps, which lack any traps or routes that this cycle's add. That deposit may then still be changing, by tenfold or more. What one reactant deposits otherwise is named at about that share, and etching is a net loss of the metal. Such rates assume an endless supply of gas. Self-limited growth needn't be saturated, since the cycle may clear the residues that stop a reactant by itself. A window is where growth is self-limited, the metal's share of the deposit is within 9 at.% of the film's, the precursor doesn't go on depositing with its residues, and no foreign solid is named. One is named only if it's favoured at the end of every dose (in unlimited growth, of the precursor's), among the elements and the incomplete set of compounds, nearly all binary, that were calculated. The face also has to hold over one atom a nm² of each of its foreign elements, even if only in whole ligands, so a solid may be favoured within a window too. Of several, the one that gains most for each of its atoms is named, though another may be more stable. All four functionals put every checked deposition from a halide, a carbonyl or RuO4 too far uphill, by about half of its enthalpy's mean size, so a lack of growth, or etching, may be false even where they agree.", "doubt": "Any metal from the precursor by itself grows at this compound face's rates, though it would soon cover the face, so such growth may be false. The precursor's carbon has no sink in the model's main runs, so any that stays shuts the face, and limits the growth by assumption. A lack of deposition by the precursor alone, or a window's upper end, is therefore no sign that it's stable. In the other limit, if its carbon can also become graphite with no barrier, which may be too easy, the precursor alone still stops up to 650 °C in rev-vdW-DF2. Other residues, or fragments that don't reach bare C, can still shut the face, so that is no sign of stability either.", "rev-vdW-DF2": {"outcomes": {"50 to 175 °C": "no growth of Mo3Si, with solid Si3N4 favoured", "200 to 650 °C": "no growth of Mo3Si, with solid SiC favoured"}, "°C": [100, 150, 200, 250, 300, 350, 400], "Mo in a cycle": [0, 0, 0, 0, 0, 0, 0], "Si in a cycle": [0, 0, 0, 0, 0, 0, 0], "Mo from the precursor alone, with no sink for its carbon": [0, 0, 0, 0, 0.005, 0.0091, 0.015], "Mo from the precursor alone, if its residues can form solids, and its carbon graphite, with no barrier": [0, 0, 0, 0, 0.005, 0.0091, 0.015], "C left in broken ligands by its first dose": [0, 0, 0, 0, 0, 0, 0], "at_400_°C_where_the_cycles_give_no_growth": {"left_on_each_nm2": {"Si*": 17, "C2*": 6.6, "C*": 0.069}, "most_limiting_step": "The face is still slowly filling with C, of which the doses remove less than they bring."}}, "r²SCAN+rVV10": {"outcomes": {"50 to 200 °C": "no growth of Mo3Si, with solid Si3N4 favoured", "225 to 650 °C": "no growth of Mo3Si, with solid SiC favoured"}, "°C": [100, 150, 200, 250, 300, 350, 400], "Mo in a cycle": [0, 0, 0, 0, 0, 0, 0], "Si in a cycle": [0, 0, 0, 0, 0, 0, 0], "Mo from the precursor alone, with no sink for its carbon": [0, 0, 0, 0, 0.0091, 0.016, 0.025], "Mo from the precursor alone, if its residues can form solids, and its carbon graphite, with no barrier": [0, 0, 0, 0, 0.0091, 0.016, 0.025], "C left in broken ligands by its first dose": [0, 0, 0, 0, 0, 0, 0], "at_400_°C_where_the_cycles_give_no_growth": {"left_on_each_nm2": {"Si*": 18, "C2*": 6.8}, "most_limiting_step": "Mo(CO)6* → Mo(CO)5* + CO*, in the dose and purge of Mo(CO)6. Its barrier on the bare face is 0.80 eV. Made ten times faster both ways, it raises the growth a few cycles later from 4.4e-06 to 4.4e-05, the most of 2 tried that pile up no residue. Over the last 20 of 200 more cycles the mean growth is 4.4e-05 with that haste, and 4.4e-06 without."}}, "optB88-vdW": {"outcomes": {"50 to 150 °C": "no growth of Mo3Si, with solid Si3N4 favoured", "175 to 650 °C": "no growth of Mo3Si, with solid SiC favoured"}, "°C": [100, 150, 200, 250, 300, 350, 400], "Mo in a cycle": [0, 0, 0, 0, 0, 0, 0], "Si in a cycle": [0, 0, 0, 0, 0, 0, 0], "Mo from the precursor alone, with no sink for its carbon": [0, 0, 0.005, 0.01, 0.018, 0.029, 0.044], "Mo from the precursor alone, if its residues can form solids, and its carbon graphite, with no barrier": [0, 0, 0.005, 0.01, 0.018, 0.029, 0.044], "C left in broken ligands by its first dose": [0, 0, 0, 0, 0, 0, 0], "at_400_°C_where_the_cycles_give_no_growth": {"left_on_each_nm2": {"Si*": 16, "C2*": 5.5, "C*": 0.23}, "most_limiting_step": "The face is still slowly filling with C, of which the doses remove less than they bring."}}, "RPBE": {"outcomes": {"50 to 650 °C": "no growth of Mo3Si"}, "°C": [100, 150, 200, 250, 300, 350, 400], "Mo in a cycle": [0, 0, 0, 0, 0, 0, 0], "Si in a cycle": [0, 0, 0, 0, 0, 0, 0], "Mo from the precursor alone, with no sink for its carbon": [0, 0, 0, 0, 0, 0, 0], "Mo from the precursor alone, if its residues can form solids, and its carbon graphite, with no barrier": [0, 0, 0, 0, 0, 0, 0], "C left in broken ligands by its first dose": [0, 0, 0, 0, 0, 0, 0], "at_400_°C_where_the_cycles_give_no_growth": {"left_on_each_nm2": {"Si*": 12}}}, "rev-vdW-DF2, if every adsorbate crowds every other": {"50 to 75 °C": "no growth of Mo3Si, with solid Si3N4 favoured", "100 to 650 °C": "no growth of Mo3Si"}}, "one_simulated_cycle": {"about": "Cycle 100 of rev-vdW-DF2's simulation at 400 °C, on each nm². Only the largest amounts are given.", "doses": [{"dose": "Mo(CO)6", "gases_given_off_less_taken_up": {}, "left_after_its_purge": {"Si*": 17, "C2*": 6.6, "C*": 0.069}, "change_in_solids": {}}, {"dose": "SiH3N(CH3)2", "gases_given_off_less_taken_up": {"H2(g)": 0.0065}, "left_after_its_purge": {"Si*": 17, "C2*": 6.6, "C*": 0.069}, "change_in_solids": {}}]}, "simulated_window_up_to_400_°C": {"rev-vdW-DF2": "none", "r²SCAN+rVV10": "none", "optB88-vdW": "none", "RPBE": "none", "agreement": "No functional has one.", "rev-vdW-DF2, if every adsorbate crowds every other": "none"}}